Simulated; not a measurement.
{"series": "adsorption of a growth species, as the face changes (reaction: GaH(g) → GaH*; crystal: GaN; cover: none)", "what_changes": "the face", "about": "These values are gathered from the members' own records, and the series may have further members that aren't given here. A pair of members is compared in the methods that have both. The methods disagree on it if two put it in opposite orders, each by more than any stated margin, and it's otherwise too close to tell if one is within that margin. Signs are counted likewise. A percentage is null where the mean size is within the margin. Agreement between methods doesn't show that they're right.", "quantities": [{"quantity": "the adsorption energy, in eV", "methods_and_checks": ["Plane-wave PAW DFT on slabs in the DFT code, with no zero-point terms. A learned potential proposed the structures, r²SCAN+rVV10 converged them, and any other method is a single point on those. This sort of step hasn't been checked against measurements. Where 17 of our saddles' energies from the gas were set against experiments, mostly for small molecules on silicon and metals, r²SCAN+rVV10 was off by 0.38 eV on average (70% of their mean size), and too low in 16. On the same structures the error was 0.30 eV (55%) in rev-vdW-DF2, 0.28 eV (51%) in RPBE. RPBE has no dispersion term, so can put a state that dispersion binds, as it does a large adsorbed molecule, far too high. The methods' agreement is therefore also counted without it."], "members": [{"member": "(000-1)-2×2 with metal adatoms", "note": "Its own record lists a doubt. It opens a bond of the surface's as it binds.", "r²SCAN+rVV10": -3.63, "HSE06-D3(BJ)": -3.83, "rev-vdW-DF2": -3.37, "RPBE": -2.92}, {"member": "(0001)-2×2 with metal adatoms", "r²SCAN+rVV10": -2.95, "HSE06-D3(BJ)": -2.95, "rev-vdW-DF2": -2.49, "RPBE": -2.05, "ωB97M-V": -2.58}, {"member": "(10-10)", "r²SCAN+rVV10": -2.64, "HSE06-D3(BJ)": -2.62, "rev-vdW-DF2": -2.27, "RPBE": -1.85, "ωB97M-V": -2.39}], "agreement": {"margin": 0.03, "all methods but RPBE": {"on_each_member's_sign": {"agree": 3, "disagree": 0}, "on_each_pair's_order": {"agree": 3, "disagree": 0}}, "all methods": {"on_each_member's_sign": {"agree": 3, "disagree": 0}, "on_each_pair's_order": {"agree": 3, "disagree": 0}}, "HSE06-D3(BJ) against r²SCAN+rVV10": {"on_each_member's_sign": {"agree": 3, "disagree": 0}, "on_each_pair's_order": {"agree": 3, "disagree": 0}, "mean_difference": -0.06, "mean_absolute_difference_as_percent_of_the_mean_size": 2.4, "mean_absolute_difference_in_changes_between_members_as_percent_of_their_mean_size": 22.2}, "rev-vdW-DF2 against r²SCAN+rVV10": {"on_each_member's_sign": {"agree": 3, "disagree": 0}, "on_each_pair's_order": {"agree": 3, "disagree": 0}, "mean_difference": 0.363, "mean_absolute_difference_as_percent_of_the_mean_size": 11.8, "mean_absolute_difference_in_changes_between_members_as_percent_of_their_mean_size": 20.2}, "ωB97M-V against r²SCAN+rVV10": {"on_each_member's_sign": {"agree": 2, "disagree": 0}, "on_each_pair's_order": {"agree": 1, "disagree": 0}, "mean_difference": 0.31, "mean_absolute_difference_as_percent_of_the_mean_size": 11.1, "mean_absolute_difference_in_changes_between_members_as_percent_of_their_mean_size": 38.7}, "RPBE against r²SCAN+rVV10": {"on_each_member's_sign": {"agree": 3, "disagree": 0}, "on_each_pair's_order": {"agree": 3, "disagree": 0}, "mean_difference": 0.8, "mean_absolute_difference_as_percent_of_the_mean_size": 26.0, "mean_absolute_difference_in_changes_between_members_as_percent_of_their_mean_size": 19.2}}}]}